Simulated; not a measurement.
{"formula": "TbMn6Ge6", "space_group": "P6/mmm", "property": "orbital make-up of the electronic states", "method": {"name": "r²SCAN, with Löwdin's projections of the states", "program": "our DFT code", "known_error": "In our tests on 61 crystals, our DFT code and VASP agreed within 0.05 eV on a centre and 1 point on a share nine times in ten, but another choice of orbitals often changes a share by 10 to 60% of itself, and typically moves a centre by 0.1 eV, or by 0.3 for an early metal's d and 0.7 for a metal's p."}, "notes": ["Our DFT code projects the states on free atoms' orbitals, made orthogonal by Löwdin's method, and our own script averages over energy, so counts and shares are approximate.", "A shell's centre is the mean energy of the middle 80% of its filled states, over all its element's atoms, and its marks are the means around their 10% and 90% points. Its count includes its share of the bonds, so a formally empty shell has one too.", "Energies are from the Fermi level, and states are counted down to −12 eV, or −17 for Tb 5d, Ge 4s and Ge 4p. A shell may have gaps between its marks, so its centre is a mean and needn't be a level. Weight in a distant band can pull a mark far out, and the centre too.", "Densities of states are of both spins, and are converged to about 5%, except beside narrow peaks and in dips. Those at the Fermi level are averaged over about 0.1 eV, so beside a steep edge they take in its tail.", "The rest of the states lies in shells that aren't named, such as most elements' outer s, or in no orbital, as between the atoms. Most metals' empty p shells aren't projected on, so their neighbours' counts and shares take in part of that weight.", "The d shell of Tb is wide enough to take in part of the neighbours' states, so its weight in the filled states and at the Fermi level can be too high.", "The remaining notes are on the crystal's structure and ground state.", "Tb is calculated as trivalent, with its 4f electrons held in the core, so their moment and levels are left out. Its PAW file is pslibrary's, regenerated with an added f projector that was set by agreement with VASP.", "r²SCAN can give a metal moments that are too large, or that the real one lacks, and can choose the wrong order."], "values": {"filled_shells": {"Tb 5d": {"electrons_per_atom": 2.5, "centre_eV": -3.13, "lower_mark_eV": -8.8, "upper_mark_eV": -0.6}, "Mn 3d": {"electrons_per_atom": 5.9, "centre_eV": -2.07, "lower_mark_eV": -4.3, "upper_mark_eV": -0.7}, "Ge 4s": {"electrons_per_atom": 1.4, "centre_eV": -8.95, "lower_mark_eV": -11.3, "upper_mark_eV": -4.4}, "Ge 4p": {"electrons_per_atom": 2.9, "centre_eV": -3.5, "lower_mark_eV": -7.4, "upper_mark_eV": -1.1}}, "states_at_the_fermi_level_per_eV_per_atom": 0.26, "mean_states_per_eV_per_atom_in_ranges_from_the_fermi_level": {"−1.5 to 0 eV": 0.92, "−0.3 to 0 eV": 0.36, "0 to 0.3 eV": 0.32, "0 to 1.5 eV": 0.49}, "shares_at_the_fermi_level_percent": {"Mn 3d": 69, "Ge 4p": 18, "Tb 5d": 7, "Ge 4s": 1, "the rest": 5}, "states_at_the_fermi_level_per_eV_per_atom_of_its_element": {"Tb 5d": 0.25, "Mn 3d": 0.39, "Ge 4s": 0.008, "Ge 4p": 0.1}}, "structure": {"cell": {"a": 5.185, "c": 8.147}, "sites": [["Tb", "1a", 0, 0, 0], ["Mn", "6i", 0.5, 0, 0.2517], ["Ge", "2c", "1/3", "2/3", 0], ["Ge", "2d", "1/3", "2/3", 0.5], ["Ge", "2e", 0, 0, 0.3448]], "relaxed_in": "r²SCAN", "starting_structure": "a calculated one from the Materials Project"}, "ground_state": {"method": "r²SCAN", "program": "our DFT code", "energy_above_hull_meV_per_atom": 38, "magnetic_order_without_4f_moments": "antiferromagnetic"}, "notes_on_the_results": {"notes": ["Within 1.5 eV of the Fermi level the density of states, per eV and atom and averaged over about 0.1 eV, is highest (1.40) at −0.85 eV. Within 1.5 eV of the Fermi level it is lowest (0.26) at the Fermi level."]}, "run_times": {"this_property": ["Our DFT code, r²SCAN single point with density of states (26 atoms, 192 k-points, 900-point k-mesh for the density of states, spin-polarised): 78 s on 16 vCPUs (AMD EPYC)."]}}